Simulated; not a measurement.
{"formula": "Cu2ZrTe3", "space_group": "C2/m", "property": "point defect", "of": {"defect": "Cu vacancy", "site": ["Cu", "4i", 0.2857, 0, 0.576]}, "method": {"name": "r²SCAN+rVV10 supercell at one k-point, searched from several starting structures in PBEsol, corrected for its size, and set against HSE06's band edges", "program": "VASP 6.6.1, with our DFT code for the band edges and the permittivity, and pydefect 0.10.1 for the correction", "known_error": "This sort of defect wasn't checked systematically, but donors' levels deeper than 0.1 eV were 0.4 eV from measured ones on average, and anion vacancies' 0.6 eV; formation energies were 0.5 eV off for Schottky and Frenkel pairs, nearly all in halides, and a like calculation of neutral oxygen vacancies was 0.8 eV off; those tests had no host whose gap r²SCAN closes."}, "notes": ["The remaining notes are on the crystal's structure and ground state.", "r²SCAN+rVV10 puts Cu's and Ag's filled d levels too high, so such a compound's gap is typically 0.6 to 1.1 eV too narrow, and can close."], "caution": "Some of these results are doubtful; see the notes after them.", "structure": {"cell": {"a": 20.375, "b": 4.062, "c": 7.289, "beta": 98.83}, "sites": [["Cu", "4i", 0.0487, 0, 0.1482], ["Cu", "4i", 0.2857, 0, 0.576], ["Zr", "4i", 0.3539, 0, 0.9493], ["Te", "4i", 0.079, 0, 0.8171], ["Te", "4i", 0.2499, 0, 0.2204], ["Te", "4i", 0.4154, 0, 0.6372]], "relaxed_in": "r²SCAN+rVV10", "starting_structure": "a calculated one from the Materials Project"}, "values": {"host_band_gap_eV": 0.3, "stable_charges": [0, -1], "transition_levels": [{"charges": "0/-1", "above_valence_band_eV": 0.02, "below_conduction_band_eV": 0.28, "kind": "shallow acceptor"}], "formation_energy_with_fermi_level_at_valence_band_top_eV": {"0": 0.17, "-1": 0.19}, "formation_energy_with_fermi_level_in_mid_gap_eV": 0.04, "growth_for_these_energies": {"favours_the_defect": "most", "chemical_potentials_from_elements_at_0_K_eV": {"Cu": -0.12}, "in_equilibrium_with": ["solid ZrTe₃ from the Materials Project"]}, "opposite_growth": {"chemical_potentials_from_elements_at_0_K_eV": {"Cu": 0.0}, "in_equilibrium_with": ["elemental Cu"], "adds_to_formation_energy_eV": 0.12}}, "ground_state": {"method": "r²SCAN+rVV10", "program": "our DFT code", "energy_above_hull_meV_per_atom": 0, "magnetic_order": "none"}, "notes_on_the_results": {"notes": ["Charges from +1 to −1 were calculated, in a supercell of 48 atoms whose images lie 10.9 Å apart. There, at one mean-value k-point, away from Γ, VASP relaxed eight defect structures with PBEsol, and then, with r²SCAN+rVV10, the best at each charge that the defect held. A relaxation stops, often at its first step in the second functional, once it is predicted to gain under 4 meV more in the first or 8 meV in the second, and that gain is counted. One that runs out of steps may have up to 50 meV left. The size correction (after Kumagai and Oba) uses a static permittivity of 11 to 21 by axis, from our DFT code's perturbation theory with r²SCAN. That functional gives this crystal next to no gap, so the permittivity is a rough one, from a coarse k-mesh that avoids the points of high symmetry, and with the response to a field in HSE06. Of two sites it is on the one that is lowest at a charge of −1, by 0.62 eV in PBEsol. Its other charges were started only there, and on another site its levels may differ.", "Aligned by the mean electrostatic potential, HSE06's valence-band top lies 0.29 eV below r²SCAN+rVV10's, and its conduction-band bottom 0.02 eV above r²SCAN+rVV10's, whose bands overlap by 0.01 eV with the supercell's settings. Since its bands meet or nearly do, r²SCAN+rVV10's edges needn't be the same states as HSE06's, so whatever rests on them is rough. Spin–orbit coupling is left out, and may narrow that gap by up to a few tenths of an eV. Unless it is said below, a deep level stays put while those edges move, so its depth changes by that edge's shift.", "The level (0/−1) is shallow: no deeper state of its hole was found by a search that began in PBEsol, and a hydrogen-like model with a calculated band mass of 0.3 free-electron masses binds it by roughly 0.019 eV.", "At a charge of −1, its 4 nearest Te (at first 2.58 to 2.68 Å away) move about 0.05 Å inwards, its 2 nearest Cu (at first 2.64 Å away) move by under 0.05 Å on average, and its nearest Zr (at first 2.86 Å away) moves about 0.05 Å inwards.", "With the Fermi level less than 0.11 eV below the conduction-band bottom its energy is below zero, so it would form until it had pushed the Fermi level back.", "With so narrow a gap in r²SCAN the bands are far from parabolic, so the band mass is rough, and so is a shallow level's depth."]}, "run_times": {"this_property": ["Our DFT code, r²SCAN single point (12 atoms, 36 k-points): 10 s on 4 vCPUs (AMD EPYC).", "Our DFT code, r²SCAN single point (12 atoms, 360 k-points): 16 s on 16 vCPUs (AMD EPYC).", "Our DFT code, r²SCAN single point with band energies, 3 runs (12 atoms, 160 k-points): from 10 s (bands at 21 k-points) to 22 s (bands at 233 k-points) on 16 vCPUs (AMD EPYC), summing to 43 s.", "Our DFT code, r²SCAN single point with band energies (12 atoms, 80 k-points, bands at 4 k-points): 20 s on 4 vCPUs (AMD EPYC).", "Our DFT code, HSE06 single point with band energies, 4 runs (12 atoms, 64 k-points): from 6.2 min (bands at 3 k-points) to 8.2 min (bands at 11 k-points) on 16 vCPUs (AMD EPYC), summing to 30 min.", "Our DFT code, HSE06 single point (12 atoms, 64 k-points): 3.6 min on 16 vCPUs (AMD EPYC).", "Our DFT code, r²SCAN DFPT permittivity and Born charges with their ground state, stopped by an error (12 atoms, 36 k-points): 4.5 min on 16 vCPUs (AMD EPYC).", "Our DFT code, HSE06 DFPT permittivity and Born charges with their ground state (12 atoms, 36 k-points): 46 min on 32 vCPUs (AMD EPYC).", "Our DFT code, r²SCAN DFPT Γ-point phonons with their ground state (12 atoms, 36 k-points): 19 min on 16 vCPUs (AMD EPYC).", "pydefect, finite-size charge corrections, 7 runs: 2 to 3 s each on 4 vCPUs (AMD EPYC), summing to 20 s.", "Its runs, timed or not, include those on the perfect crystal, and any on an element, but not those behind its hull of competing phases."]}}